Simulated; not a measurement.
{"formula": "BaCu2SiS4", "space_group": "I222", "property": "electric field gradients and quadrupole couplings", "method": {"name": "r²SCAN", "program": "dft", "known_error": "In our tests on 74 crystals, 83 quadrupole couplings of various elements lay typically 10% from the measured ones, and within 25% four times in five, though small ones can be far off."}, "notes": ["The gradients are for atoms at rest. Vzz is the tensor's principal value of largest size. A coupling is the size of eQVzz/h, for the isotope's tabulated quadrupole moment Q (Stone, IAEA, INDC(NDS)-0833, 2021).", "The remaining notes are on the crystal's structure and ground state.", "r²SCAN puts Cu's and Ag's filled d levels too high, so such a compound's gap is typically 0.6 to 1.1 eV too narrow, and can close."], "caution": "Some of these results are doubtful; see the notes after them.", "values": {"sites": {"Ba": {"Vzz_1e21_V_per_m2": 6.3, "asymmetry": 0.42, "isotope": "137Ba", "quadrupole_coupling_size_MHz": 35.9, "highest_NQR_line_MHz": 18.5}, "Cu": {"Vzz_1e21_V_per_m2": -9.71, "asymmetry": 0.08, "Vzz_axis": "towards a neighbouring S", "isotope": "63Cu", "quadrupole_coupling_size_MHz": 51.6, "highest_NQR_line_MHz": 25.8}, "Si": {"Vzz_1e21_V_per_m2": 0.056, "asymmetry": 0.96}, "S": {"Vzz_1e21_V_per_m2": 9.52, "asymmetry": 0.65, "isotope": "33S", "quadrupole_coupling_size_MHz": 16.0, "highest_NQR_line_MHz": 8.53}}}, "structure": {"cell": {"a": 6.107, "b": 7.279, "c": 8.046}, "sites": [["Ba", "2a", 0, 0, 0], ["Cu", "4j", 0, 0.5, 0.1627], ["Si", "2c", 0, 0, 0.5], ["S", "8k", 0.2029, 0.1678, 0.6554]], "relaxed_in": "r²SCAN", "starting_structure": "a calculated one, made by putting other elements into a structure from the Materials Project or the Crystallography Open Database and relaxing it with the learned potential PET-OMat"}, "ground_state": {"method": "r²SCAN", "program": "dft", "energy_above_hull_meV_per_atom": 39, "magnetic_order": "none"}, "notes_on_the_results": {"notes": ["Among the atoms of Cu, Vzz lies along 2 different directions.", "By Löwdin's projections, Cu's d orbitals hold 9.81 electrons, and dxy + dx²−y² − (dxz + dyz)/2 − dz² is +0.12, with z along the axis of Vzz. These counts move charge from anions to cations, so they compare only between sites with like neighbours, and to about 0.03 electron. A positive imbalance makes Vzz more positive, but uneven p orbitals, which aren't counted, often outweigh it.", "Where the asymmetry is near 1, Vzz's sign and axis say little."]}, "run_times": {"this_property": ["r²SCAN single point with electric field gradients (8 atoms, 6×6×6 k-mesh): 11 s on 4 vCPUs (AMD EPYC).", "r²SCAN single point (8 atoms, 6×6×6 k-mesh): 15 s on 4 vCPUs (AMD EPYC).", "Together these used 1.7 vCPU-minutes."]}}